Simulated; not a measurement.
{"formula": "Rb4U3S10", "space_group": "Cmmm", "property": "magnetic ground state among collinear orders", "method": {"name": "r²SCAN+rVV10", "program": "dft", "known_error": "On compounds of Ce, Yb and the actinides in our tests, it told rightly whether a magnet has a net moment or is an antiferromagnet in 29 of 41, and gave moments to 30 of 43 that have no magnetic order. Its competing phases and elements may have used any of our builds. Put on one zero, their energies agreed within 0.13 meV per atom in nine of ten, but about one magnetic run in fifty ended in another state."}, "notes": ["The moments are spins alone, and a site's is that within a sphere whose radius is about 0.4 of its atom's shortest bond.", "A label such as U2 counts that element's sites, in the structure's order.", "A partly filled 5f shell has several states in r²SCAN, and a calculation can end in one that is up to 0.1 eV per atom above the lowest, with another gap and another ranking of the magnetic orders. An order of the 5f electrons can distort a crystal far more here than it really does: in our tests it strained a cubic one by 3.5%.", "The moments on uranium are the spins alone, without the orbital moment, which opposes the spin and is usually as large or larger. The real moments on uranium, and their order, may be quite different, or they may vanish.", "r²SCAN puts the filled 5f levels of uranium too high and the empty ones too low, so the real gap may be much wider than r²SCAN's."], "caution": "Some of these results are doubtful; see the notes after them.", "values": {"magnetic_order": "ferrimagnetic", "kind_of_order_is_decided_in_this_method": false, "net_moment_μB_per_formula_unit": 1.0, "magnetisation_T": 0.023, "site_moments_μB": {"U2": -1.22, "U1": 1.19, "U4": 1.14, "U3": -0.04, "S3": -0.07}, "list_of_orders": [{"order": "spins opposed in all of the U1–U2 pairs at 5.18 Å, all of the U2–U4 pairs at 5.21 Å and all of the U4–U4 pairs at 8.87 Å", "energy_meV_per_magnetic_atom": -15.1}, {"order": "the ground state's order (spins opposed in all of the U1–U2 pairs at 5.18 Å, all of the U2–U4 pairs at 5.21 Å and none of the U4–U4 pairs at 8.87 Å)", "energy_meV_per_magnetic_atom": -15.1}, {"order": "spins opposed in half of the U1–U2 pairs at 5.18 Å, all of the U2–U4 pairs at 5.21 Å and all of the U4–U4 pairs at 8.87 Å", "energy_meV_per_magnetic_atom": -11.7}, {"order": "parallel spins", "energy_meV_per_magnetic_atom": 0}]}, "structure": {"cell": {"a": 7.326, "b": 36.989, "c": 7.327}, "sites": [["Rb", "4i", 0, 0.2968, 0], ["Rb", "4i", 0, 0.431, 0], ["Rb", "4j", 0, 0.069, 0.5], ["Rb", "4j", 0, 0.2031, 0.5], ["U", "2a", 0, 0, 0], ["U", "2c", 0.5, 0, 0.5], ["U", "4i", 0, 0.1401, 0], ["U", "4j", 0, 0.3592, 0.5], ["S", "4i", 0, 0.0704, 0], ["S", "4i", 0, 0.2059, 0], ["S", "4j", 0, 0.2928, 0.5], ["S", "4j", 0, 0.4301, 0.5], ["S", "8o", 0.2495, 0, 0.2495], ["S", "16r", 0.2464, 0.1381, 0.2462]], "relaxed_in": "r²SCAN+rVV10", "starting_structure": "a calculated one from the Alexandria database"}, "ground_state": {"method": "r²SCAN+rVV10", "program": "dft", "energy_above_hull_meV_per_atom": null}, "notes_on_the_results": {"notes": ["By their coarse meshes of k-points, the list's energies can be several meV off.", "The crystal's structure is within 0.1 Å of space group I4/mmm.", "The crystal's relaxation began in space group I4/mmm with 17 atoms in the primitive cell, and didn't keep that symmetry.", "The magnetic order is undecided, since the lowest states are too close to rank with confidence. One of them has opposed spins and no net moment, and the values are for another. Spins are opposed in all of the U1–U2 pairs at 5.18 Å and in all of the U2–U4 pairs at 5.21 Å. The pairs that S bridges at over 140° are U–S–U at 5.18 Å (180°) and 5.21 Å (180°), all opposed.", "This is the lowest state found from 19 collinear starts. The list's distances and energies, per magnetic atom, are from rougher runs with fewer k-points, on the structure relaxed from parallel spins. With the full k-points, and relaxed only where that promised a gain, this state lies 15.1 meV per magnetic atom below parallel spins. Relaxing this order promised next to no gain, so its structure is the one to which the parallel start relaxed. The list leaves out further states, from −11.6 up. The atoms that count as magnetic here are 2/3 of the U.", "The f electrons can settle in several states here, and a plain start needn't reach the lowest. So after a first relaxation and search of the magnetic orders, the DFT code searched for it, on coarse settings and with no symmetry imposed. The r²SCAN+rVV10 structure and order were then found again, starting from that search's orbitals. A lower state may still exist, as in a larger cell. The starts and orders that this record tells of are the second search's. Each search of the orbitals was also tried with a negligible U, of 10⁻⁶ eV, which can change where it ends. The crystal isn't compared with competing phases, since their orbitals weren't searched in that way. The ground state wasn't run with spin–orbit coupling, since such a run can't be started from chosen orbitals here."]}}